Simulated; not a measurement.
{"formula": "SmB6O8[B(OH)3](OH)5", "space_group": "P-1", "property": "band gap under pressure", "method": {"name": "r²SCAN+rVV10, from cells of slightly less and more volume with the shape and atoms relaxed, at 0 K", "program": "our DFT code", "known_error": "In our tests of r²SCAN on nine mostly stiff crystals without moments, the gap's dE/d ln V was on average 1.0 eV from the measured one and its dE/dP 7 meV per GPa, though a soft crystal's error per GPa can be many times that; none of those tests used our PAW files with 4f in the core."}, "notes": ["Its molecules, chains or layers are only weakly bound to one another, so the modulus, and any slope per GPa, is rough.", "With 4f held in the core, the band edges are those of the other electrons, and the real crystal may have a 4f level between them.", "The remaining notes are on the crystal's structure and ground state.", "Sm is calculated as trivalent, with its 4f electrons held in the core, so their moment and levels are left out. Its PAW file is pslibrary's, regenerated with an added f projector that was set by agreement with VASP.", "Sm's empty 4f level may really lie below the conduction band, and narrow the gap.", "The gap in r²SCAN+rVV10 is usually too narrow, unless a real 4f level lies inside it."], "values": {"gap_slope_with_pressure_meV_per_GPa": 133, "gap_slope_with_log_volume_eV": -4.55, "least_direct_gap_slope_with_log_volume_eV": -4.58, "hydrostatic_bulk_modulus_GPa": 34.2}, "structure": {"cell": {"a": 6.792, "b": 7.124, "c": 12.28, "alpha": 92.61, "beta": 99.62, "gamma": 102.22}, "sites": [["Sm", "2i", 0.2106, 0.2401, 0.4544], ["H", "2i", 0.0427, 0.1639, 0.1348], ["H", "2i", 0.0348, 0.6083, 0.0842], ["H", "2i", 0.1297, 0.5662, 0.6447], ["H", "2i", 0.2025, 0.7405, 0.2244], ["H", "2i", 0.2741, 0.5105, 0.8746], ["H", "2i", 0.3938, 0.2356, 0.0875], ["H", "2i", 0.45, 0.1728, 0.9099], ["H", "2i", 0.4845, 0.9735, 0.6366], ["B", "2i", 0.0661, 0.8295, 0.3625], ["B", "2i", 0.1212, 0.0071, 0.7801], ["B", "2i", 0.2655, 0.7561, 0.5447], ["B", "2i", 0.2808, 0.6666, 0.0144], ["B", "2i", 0.3231, 0.2941, 0.7073], ["B", "2i", 0.3432, 0.6241, 0.3681], ["B", "2i", 0.4091, 0.4014, 0.225], ["O", "2i", 0.0443, 1.0005, 0.3055], ["O", "2i", 0.1005, 0.8993, 0.8667], ["O", "2i", 0.1217, 0.6923, 0.6191], ["O", "2i", 0.1261, 0.3042, 0.6392], ["O", "2i", 0.1659, 0.8932, 0.4771], ["O", "2i", 0.1878, 0.5276, 0.9301], ["O", "2i", 0.1752, 0.6935, 0.098], ["O", "2i", 0.2059, 0.7388, 0.3068], ["O", "2i", 0.2859, 0.5915, 0.4743], ["O", "2i", 0.3018, 0.1338, 0.7782], ["O", "2i", 0.302, 0.4333, 0.308], ["O", "2i", 0.3209, 0.2498, 0.1495], ["O", "2i", 0.4107, 0.4735, 0.7796], ["O", "2i", 0.4494, 0.2703, 0.6243], ["O", "2i", 0.4751, 0.8479, 0.5999], ["O", "2i", 0.4765, 0.7653, 0.0172]], "relaxed_in": "r²SCAN+rVV10", "starting_structure": "a calculated one from the Materials Project"}, "ground_state": {"method": "r²SCAN+rVV10", "program": "our DFT code", "energy_above_hull_meV_per_atom": 0, "band_gap_eV": 6.5, "magnetic_order_without_4f_moments": "none"}, "notes_on_the_results": {"notes": ["With 2% less and more volume (steps of 0.02 in ln V), and the shape and atoms relaxed, the pressure changes by +0.77 and −0.60 GPa, which is a bulk modulus of 34.2 GPa. Each 1% of volume changes a by 0.13%, b by 0.17% and c by 0.68%, and the angles too.", "The r²SCAN+rVV10 gap changes by +94 meV when squeezed and by −88 meV when stretched, so dE/d ln V is −4.55 eV and dE/dP is 133.1 meV per GPa.", "The least direct gap changes by +95 meV when squeezed and by −89 meV when stretched, so its dE/d ln V is −4.58 eV and its dE/dP is 134.0 meV per GPa."]}, "run_times": {"this_property": ["Our DFT code, r²SCAN+rVV10 relaxation in a fixed cell, 9 runs (64 atoms, 80 k-points): from 63 s (5 steps) to 3.7 min (7 steps) on 16 vCPUs, summing to 16 min.", "Our DFT code, r²SCAN+rVV10 single point with band energies, 3 runs (64 atoms, bands at 60 k-points): from 17 s (24 k-points) to 24 s (18 k-points) on 16 vCPUs (AMD EPYC), summing to 65 s.", "Together these used 4.6 vCPU-hours."]}}